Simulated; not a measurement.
{"formula": "Ba2EuBiO6", "space_group": "P-1", "property": "Mössbauer parameters", "of": {"nucleus": "151Eu"}, "method": {"name": "r²SCAN", "program": "dft", "known_error": "In our tests its isomer shifts missed 26 measured ones by 1.3 mm/s on average, of a range of 14."}, "notes": ["The parameters are for atoms at rest. Velocities are for the γ ray of 21.54 keV. The coupling is eQVzz, for the ground level's tabulated quadrupole moment Q of +903 mb (Stone, IAEA, INDC(NDS)-0833, 2021).", "The isomer shift is against EuF₃, from the density at the nucleus by a straight line that is fitted to the measured shifts of 26 sites. It spreads the shifts of Eu(II) about half as widely again as they are measured. For Eu(III) it has held only in oxides and a fluoride. Beside Cl and Br, r²SCAN left that ion partly divalent, and its shift 4 mm/s too low. We haven't compared this nucleus's calculated couplings with measured ones.", "Spin–orbit coupling is left out, which can move the gradients at and beside Eu and Bi. In our tests it moved some heavy elements' by next to nothing, and Bi's in Bi₂Se₃ by over half.", "The gradients are those of the magnetic state, whose order, uneven filling of the orbitals or slight distortion can give a site a gradient or an asymmetry that the structure's symmetry forbids.", "The remaining notes are on the crystal's structure and ground state.", "The crystal's structure is within 0.1 Å of space group R-3.", "r²SCAN puts Eu's filled 4f levels too high, which narrows the gap of a compound of divalent Eu or closes it, and its volume can be 5% too small. It also binds trivalent Eu too weakly, by about 0.6 eV for each Eu atom beyond its usual error, in our test against measurement.", "Beside the open 4f shell of trivalent Ce, Eu or Yb, the gap in r²SCAN usually opens at the 4f levels, and was 4 to 8 times too narrow in our tests on five oxides.", "r²SCAN can choose the wrong magnetic order, or give one to a crystal that really has none."], "caution": "The crystal's structure or ground state is in some doubt; see the notes after the results.", "structure": {"cell": {"a": 6.092, "b": 6.095, "c": 6.096, "alpha": 60.7, "beta": 60.76, "gamma": 60.71}, "sites": [["Ba", "2i", 0.2509, 0.2511, 0.2519], ["Eu", "1a", 0, 0, 0], ["Bi", "1h", 0.5, 0.5, 0.5], ["O", "2i", 0.207, 0.3126, 0.7337], ["O", "2i", 0.2604, 0.7925, 0.6877], ["O", "2i", 0.315, 0.7376, 0.2049]], "relaxed_in": "r²SCAN", "starting_structure": "a guess, made by putting other elements into another crystal's structure, and relaxing or resizing it with learned potentials"}, "values": {"sites": {"Eu": {"isomer_shift_mm_per_s": 2.6, "quadrupole_coupling_mm_per_s": null}}}, "ground_state": {"method": "r²SCAN", "program": "dft", "energy_above_hull_meV_per_atom": 0, "magnetic_order": "antiferromagnetic"}, "notes_on_the_results": {"notes": ["At Eu the calculation gives a quadrupole coupling eQVzz of +3.51 mm/s, from Vzz = +2.80 at 54° to its shortest bond (to O) and η = 0.14, with Vzz in 10²¹ V/m².", "No quadrupole coupling is given as a value, since the f shell isn't half full, and this calculation can't be relied on for which of its orbitals are filled.", "No hyperfine field is given, since in our tests at Eu and Gd its contact part was 3 to 8 times the whole measured field.", "The remaining notes are on the crystal's structure and ground state.", "The crystal's relaxation began in space group C2/m with 10 atoms in the primitive cell, and didn't keep that symmetry.", "Its Eu has a moment of about 6 μB, which marks it as trivalent, or nearly so. The real trivalent ion has no moment in its ground state, since its orbital moment, which is left out here, cancels its spin. r²SCAN also puts its one empty majority-spin 4f level at or just above the Fermi level, which closes any real gap or makes it far too narrow."]}, "run_times": {"this_property": ["r²SCAN single point with electric field gradients (20 atoms, 108 k-points, spin-polarised): 6.2 min on 16 vCPUs (Intel Xeon)."]}}